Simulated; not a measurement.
{"formula": "CrSnAsO6", "space_group": "P4_2nm", "property": "dielectric response", "method": {"name": "r²SCAN+U (U = 1 eV on Cr) finite displacements for the vibrations and the Born charges, by forces and Berry phases, and HSE06 perturbation theory for the electronic permittivity, at 0 K, in its magnetic order and averaged over that order's domains", "program": "dft", "known_error": "In our tests of this method on magnetic insulators in which HSE06 gave a value, most of them with a U, the electronic permittivity was typically 5% from the measured one (12 crystals, whose mean errors reached 10%), and the static one typically 7% (15, many measured at room temperature, whose mean errors reached 21%)."}, "notes": ["Perturbation theory here doesn't take r²SCAN with spin, so the electronic permittivity is HSE06's, on the same structure.", "The indices and the reflectance, at normal incidence, hold well below the gap and above the vibrations, and the polarisability is by Clausius and Mossotti's relation. A single permittivity is a mean over directions, and the single index and the reflectance follow from the mean electronic permittivity. The principal indices are listed lowest first, and the birefringence is their spread.", "Tensors have x along a and y in the plane of a and b, and a Born tensor is that of the atom at its site's listed position, with a row for each direction of the field. An element's sites are numbered in the structure's order.", "The listed frequencies are harmonic, at Γ and transverse, with each degenerate set given once. Stability away from Γ wasn't calculated.", "The static permittivity is for a cell that keeps its shape, so it leaves out any part from a piezoelectric strain.", "The values leave out spin–orbit coupling.", "The remaining notes are on the crystal's structure and ground state.", "In our tests on oxides, the gap in r²SCAN with a U missed measured ones by 0.5 eV on average, and was about as often too wide as too narrow.", "r²SCAN+U can choose the wrong magnetic order, or give one to a crystal that really has none."], "structure": {"cell": {"a": 4.548, "c": 8.997}, "sites": [["Cr", "2a", 0, 0, 0], ["Sn", "2a", 0, 0, 0.3315], ["As", "2a", 0, 0, 0.6657], ["O", "4c", 0.1824, 0.1824, 0.8229], ["O", "4c", 0.1912, 0.1912, 0.5134], ["O", "4c", 0.2111, 0.2111, 0.1623]], "relaxed_in": "r²SCAN+U (U = 1 eV on Cr)", "starting_structure": "a calculated one from the Alexandria database"}, "values": {"static_permittivity": 11.9, "electronic_permittivity": 4.3, "ionic_permittivity": 7.63, "refractive_index": 2.07, "principal_refractive_indices": [2.029, 2.029, 2.156], "birefringence": 0.127, "reflectance_below_the_gap": 0.122, "electronic_polarisability_Å3_per_formula_unit": 11.6, "static_permittivity_tensor": [[12.6, 0, 0], [0, 12.6, 0], [0, 0, 10.6]], "electronic_permittivity_tensor": [[4.12, 0, 0], [0, 4.12, 0], [0, 0, 4.65]], "born_charges_e": [{"site": "Cr", "mean": 3.34, "tensor": [[3.16, -0.59, 0], [-0.59, 3.16, 0], [0, 0, 3.7]]}, {"site": "Sn", "mean": 4.35, "tensor": [[4.24, -0.47, 0], [-0.47, 4.24, 0], [0, 0, 4.58]]}, {"site": "As", "mean": 5.04, "tensor": [[4.97, -0.8, 0], [-0.8, 4.97, 0], [0, 0, 5.18]]}, {"site": "O1", "mean": -2.12, "tensor": [[-1.94, -0.65, -0.04], [-0.65, -1.94, -0.04], [0.12, 0.12, -2.47]]}, {"site": "O2", "mean": -2.13, "tensor": [[-2.11, -0.85, 0.21], [-0.85, -2.11, 0.21], [0.18, 0.18, -2.16]]}, {"site": "O3", "mean": -2.12, "tensor": [[-2.13, -0.96, -0.14], [-0.96, -2.13, -0.14], [-0.22, -0.22, -2.1]]}], "infrared_active_frequencies_cm-1": [123, 176, 223, 294, 304, 319, 323, 329, 362, 394, 496, 503, 532, 559, 584, 587, 606, 614, 648, 663, 772, 795], "permittivity_that_each_adds": [0.04, 0.1, 0.94, 0.03, 0.08, 0.09, 2.01, 0.51, 0.6, 0.01, 1.85, 0.01, 0.09, 0.43, 0.01, 0.03, 0.01, 0.01, 0.79, 0.0, 0.0, 0.0], "other_optical_frequencies_cm-1": [124, 193, 202, 287, 294, 330, 344, 417, 431, 560, 631, 687, 704, 754, 815], "highest_polar_longitudinal_frequency_cm-1": 800}, "ground_state": {"method": "r²SCAN+U", "program": "dft", "energy_above_hull_meV_per_atom": 28, "magnetic_order": "antiferromagnetic"}, "notes_on_the_results": {"notes": ["Of the 7.63 that the ions add to the mean permittivity, 2.01 comes from the vibration at 323 cm⁻¹ (kinetic energy 56% As and 41% O), 1.85 from that at 496 cm⁻¹ (67% O, 18% Cr and 14% As) and 0.94 from that at 223 cm⁻¹ (49% Sn, 31% O and 13% Cr). The polar vibrations' mean frequency, weighted by what each adds and taken over inverse squares, is 344 cm⁻¹.", "The lowest optical vibration's kinetic energy is 74% Sn and 16% As, and the highest one's 100% O.", "For comparison, the crystal was relaxed again and calculated wholly in PBEsol, with a U of 2.8 eV on Cr. Its volume there is 0.5% larger. Its gap on the k-mesh is then 1.63 eV. That gives a mean electronic permittivity of 5.17 and a static one of 13.2, with the lowest vibration at 106 cm⁻¹. That relaxation, and any run in PBEsol with phonons or Berry phases, count in this record's times, but not in its values."]}, "run_times": {"this_property": ["r²SCAN+U finite-difference Γ-point phonons with their ground state (36 atoms, 54 k-points, spin-polarised): 36 min on 16 vCPUs (Intel Xeon).", "r²SCAN+U single point with Berry-phase polarisation, 55 runs (36 atoms, 112 k-points, spin-polarised): 64 s to 3.4 min each on 16 vCPUs, summing to 2.0 h.", "HSE06 single point (36 atoms, 12 k-points, spin-polarised): 1.7 min on 16 vCPUs (Intel Xeon).", "HSE06 DFPT permittivity and Born charges with their ground state (36 atoms, 12 k-points, further k-points of its own for the field's response, spin-polarised): 12 min on 32 vCPUs (Intel Xeon).", "PBEsol+U single point (36 atoms, 24 k-points, spin-polarised): 30 s on 4 vCPUs (AMD EPYC).", "PBEsol+U single point (36 atoms, 96 k-points, spin-polarised): 30 s on 16 vCPUs (AMD EPYC).", "PBEsol+U relaxation (36 atoms, 24 k-points, spin-polarised, 6 steps): 22 s on 16 vCPUs (AMD EPYC).", "PBEsol+U single point with band energies, 2 runs (36 atoms, 96 k-points, spin-polarised): 41 s (bands at 20 k-points) and 70 s (bands at 67 k-points) on 16 vCPUs (AMD EPYC).", "PBEsol+U DFPT Γ-point phonons, permittivity and Born charges with their ground state (36 atoms, 54 k-points, further k-points of its own for the field's response, spin-polarised): 9.2 min on 16 vCPUs (Intel Xeon).", "Together these used 51 vCPU-hours."]}}